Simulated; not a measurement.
{"material": "amorphous Ca₀.₅P₀.₅O₁.₅N₀.₁₇ on Ge", "family": "amorphous insulators on silicon, germanium and other cubic channels", "design": {"channel": "Ge", "host": "Ca", "guest": "P", "share": 0.5, "nitrogen": 0.1}, "what": "one periodic stack of amorphous Ca₀.₅P₀.₅O₁.₅N₀.₁₇ and Ge(001), with two interfaces", "formula": "Ca26Ge88N10O92P26", "method": "A stack is periodic, with two abrupt interfaces on Ge(001), and has no native oxide, interlayer, hydrogen or fixed charge. The insulator has just enough extra anions to take the electrons of the faces' cut bonds. The insulator was melted and quenched between the faces by the learned potential PET-MAD, with every mass set to 25 u, under restraints that keep the channel whole, its back bonds free of anions, the anions apart and the film unpolarised. Then r²SCAN relaxed it for up to about eight steps at one k-point, with the channel's inner planes held, and lined up the two sides by the potentials at their atoms. The insulator's edges are medians over 6 cells of the glass alone, which PET-MAD quenched and r²SCAN relaxed. They are from PBE0 with 1/ε∞ of exact exchange, in one snapshot of PET-MAD's zero-point and 300 K vibrations. The channel's edges are HSE06's at r²SCAN's lattice, with the valence edge raised as spin–orbit coupling raises r²SCAN's. The code is our DFT code, but for the channel's lattice and spin–orbit shift and the glass's ε∞, which are VASP's.", "check_against_measurements": {"summary": "This method failed its check, against internal photoemission from one group on 12 channels and photoemission from seven groups on silicon. Between channels, a change in the insulator's conduction edge over the channel's valence edge was 0.68 eV off (root mean square), where 0.5 was allowed and predicting no change gives 0.70. A change of insulator was 0.69 eV off for electrons, against 0.64, and 0.87 for holes, against 0.92. Without silica, both were about twice as far off as predicting no change. Against internal photoemission, the conduction edges of insulators other than silica lay 0.5 eV too low on silicon, on average, and 0.5 eV too high on germanium. Barriers for holes were 0.7 eV too high on average, and Al₂O₃'s and HfO₂'s on silicon 0.9 to 2.3 eV too high. Nine of the alloy channels weren't compared, SiGe among them. The channel's gap, which the barrier for electrons subtracts, is unchecked, as are the density, the permittivity and the bonds.", "properties": {}}, "caveats": ["The potential feels no long-range field, and it sets where the ions near the interface end up, and so the interface's dipole. Melting eight pairs again in r²SCAN moved their mean barriers by up to 0.7 eV, and the standard errors leave that out.", "A stack has a gap if r²SCAN gives it over 0.3 eV at its one k-point. The others are averaged in, and the mean is unsound if they are the majority.", "By our own rule, a cell is partly crystallised if its cations' strongest Bragg peak is over half a perfect crystal's. Glassy ones have 0.15 to 0.4 of it, and some lie between.", "The hybrid's gaps of these glasses can miss those of real films by about 2 eV either way. Silica's is 9.9 eV against a measured 8.9 (Afanas'ev and Stesmans, 2000)."], "this_stack": {"electron_barrier_ev": 4.689, "hole_barrier_ev": 2.357, "r2scan_gap_at_one_k_point_ev": 0.268}, "mean_of_all_stacks": {"electron_barrier_ev": 4.01, "hole_barrier_ev": 3.037, "percent_with_a_gap": 50.0}, "partly_crystallised": false, "strongest_bragg_peak_of_the_cations": 0.152, "mean_atom_of_the_channel_faces": {"bonds_to_insulator_anions": 1.812, "bonds_to_insulator_cations": 0.062, "bonds_along_the_face": 0.125, "share_with_under_four_bonds": 0.062}, "largest_force_left_ev_angstrom": 0.104, "quench_ps": 14.4, "structure_from_learned_potential": {"lattice_angstrom": [[11.361, 0.0, 0.0], [0.0, 11.361, 0.0], [0.0, 0.0, 33.073]], "sites_fractional": [["Ge", 0.0413, 0.041, 0.4311], ["Ge", 0.2465, 0.2423, 0.4307], ["Ge", 0.9939, 0.4656, 0.4211], ["Ge", 0.2596, 0.753, 0.4336], ["Ge", 0.4702, 0.9696, 0.4306], ["Ge", 0.7862, 0.2643, 0.4257], ["Ge", 0.5513, 0.5451, 0.4301], ["Ge", 0.7223, 0.722, 0.4341], ["Ge", 0.137, 0.3614, 0.3803], ["Ge", 0.3757, 0.1232, 0.3878], ["Ge", 0.1307, 0.8798, 0.3899], ["Ge", 0.3803, 0.6215, 0.3894], ["Ge", 0.6367, 0.383, 0.3886], ["Ge", 0.8891, 0.1193, 0.3836], ["Ge", 0.627, 0.8701, 0.3893], ["Ge", 0.8802, 0.6293, 0.3924], ["Ge", 0.0005, 0.2498, 0.3403], ["Ge", 0.2524, 0.9994, 0.3439], ["Ge", 0.0023, 0.7546, 0.3469], ["Ge", 0.2548, 0.5021, 0.3439], ["Ge", 0.5044, 0.2528, 0.3467], ["Ge", 0.7501, 0.9981, 0.3453], ["Ge", 0.4984, 0.7508, 0.3446], ["Ge", 0.7572, 0.5072, 0.3441], ["Ge", 0.125, 0.125, 0.3006], ["Ge", 0.375, 0.375, 0.3006], ["Ge", 0.125, 0.625, 0.3006], ["Ge", 0.375, 0.875, 0.3006], ["Ge", 0.625, 0.125, 0.3006], ["Ge", 0.875, 0.375, 0.3006], ["Ge", 0.625, 0.625, 0.3006], ["Ge", 0.875, 0.875, 0.3006], ["Ge", 0.0, 0.0, 0.2576], ["Ge", 0.25, 0.25, 0.2576], ["Ge", 0.0, 0.5, 0.2576], ["Ge", 0.25, 0.75, 0.2576], ["Ge", 0.5, 0.0, 0.2576], ["Ge", 0.75, 0.25, 0.2576], ["Ge", 0.5, 0.5, 0.2576], ["Ge", 0.75, 0.75, 0.2576], ["Ge", 0.125, 0.375, 0.2147], ["Ge", 0.375, 0.125, 0.2147], ["Ge", 0.125, 0.875, 0.2147], ["Ge", 0.375, 0.625, 0.2147], ["Ge", 0.625, 0.375, 0.2147], ["Ge", 0.875, 0.125, 0.2147], ["Ge", 0.625, 0.875, 0.2147], ["Ge", 0.875, 0.625, 0.2147], ["Ge", 0.0, 0.25, 0.1718], ["Ge", 0.25, 0.0, 0.1718], ["Ge", 0.0, 0.75, 0.1718], ["Ge", 0.25, 0.5, 0.1718], ["Ge", 0.5, 0.25, 0.1718], ["Ge", 0.75, 0.0, 0.1718], ["Ge", 0.5, 0.75, 0.1718], ["Ge", 0.75, 0.5, 0.1718], ["Ge", 0.125, 0.125, 0.1288], ["Ge", 0.375, 0.375, 0.1288], ["Ge", 0.125, 0.625, 0.1288], ["Ge", 0.375, 0.875, 0.1288], ["Ge", 0.625, 0.125, 0.1288], ["Ge", 0.875, 0.375, 0.1288], ["Ge", 0.625, 0.625, 0.1288], ["Ge", 0.875, 0.875, 0.1288], ["Ge", 0.0038, 0.9962, 0.0864], ["Ge", 0.2571, 0.2484, 0.0834], ["Ge", 0.9968, 0.5043, 0.0871], ["Ge", 0.2504, 0.7552, 0.0828], ["Ge", 0.4884, 0.0077, 0.0847], ["Ge", 0.7486, 0.252, 0.0862], ["Ge", 0.5033, 0.4987, 0.0816], ["Ge", 0.7509, 0.7465, 0.085], ["Ge", 0.1274, 0.3836, 0.0471], ["Ge", 0.376, 0.1292, 0.033], ["Ge", 0.1332, 0.8946, 0.0384], ["Ge", 0.373, 0.6249, 0.0381], ["Ge", 0.6323, 0.3673, 0.0374], ["Ge", 0.8777, 0.1238, 0.0478], ["Ge", 0.6209, 0.879, 0.0473], ["Ge", 0.8754, 0.6207, 0.0402], ["Ge", 0.0044, 0.252, 0.0089], ["Ge", 0.2117, 0.0499, 0.986], ["Ge", 0.0129, 0.7491, 0.0021], ["Ge", 0.2183, 0.5195, 0.9991], ["Ge", 0.5382, 0.2242, 0.9893], ["Ge", 0.7364, 0.0147, 0.007], ["Ge", 0.4873, 0.7768, 0.0023], ["Ge", 0.7972, 0.4558, 0.9954], ["O", 0.0134, 0.4661, 0.8847], ["Ca", 0.0932, 0.0544, 0.8857], ["P", 0.7362, 0.6408, 0.7729], ["N", 0.6388, 0.5023, 0.5933], ["O", 0.7884, 0.5164, 0.7727], ["O", 0.8944, 0.1792, 0.52], ["P", 0.8754, 0.8857, 0.9354], ["Ca", 0.2079, 0.4874, 0.5744], ["O", 0.1905, 0.0816, 0.663], ["O", 0.6681, 0.7037, 0.5651], ["O", 0.9789, 0.41, 0.5572], ["O", 0.1784, 0.3527, 0.8589], ["O", 0.5794, 0.1151, 0.819], ["P", 0.0734, 0.5357, 0.7254], ["O", 0.8017, 0.9018, 0.9758], ["Ca", 0.3578, 0.9936, 0.6356], ["P", 0.7282, 0.6141, 0.5947], ["P", 0.3953, 0.3973, 0.4929], ["P", 0.6489, 0.0422, 0.8492], ["O", 0.5306, 0.5168, 0.6639], ["O", 0.3274, 0.6567, 0.5798], ["O", 0.3822, 0.5354, 0.8522], ["O", 0.7374, 0.672, 0.6366], ["O", 0.3718, 0.7615, 0.6461], ["P", 0.3948, 0.9023, 0.5011], ["Ca", 0.1134, 0.6141, 0.9156], ["O", 0.7447, 0.3672, 0.8949], ["P", 0.3556, 0.6596, 0.8673], ["P", 0.7056, 0.2556, 0.671], ["O", 0.2244, 0.1465, 0.8373], ["O", 0.7604, 0.9825, 0.8259], ["O", 0.0481, 0.5759, 0.7688], ["O", 0.2471, 0.8632, 0.5966], ["O", 0.4749, 0.8256, 0.5268], ["P", 0.0718, 0.6312, 0.4854], ["O", 0.1919, 0.8965, 0.8557], ["O", 0.0595, 0.7137, 0.8566], ["Ca", 0.5841, 0.2919, 0.8549], ["O", 0.6215, 0.9026, 0.6649], ["O", 0.6058, 0.3149, 0.6418], ["O", 0.5182, 0.3228, 0.7893], ["P", 0.7662, 0.1517, 0.5118], ["P", 0.1978, 0.2217, 0.587], ["O", 0.8269, 0.7206, 0.7957], ["O", 0.0955, 0.1599, 0.978], ["O", 0.338, 0.4835, 0.5225], ["O", 0.8462, 0.5199, 0.507], ["N", 0.0489, 0.6105, 0.5324], ["P", 0.279, 0.7397, 0.612], ["O", 0.9292, 0.0049, 0.925], ["O", 0.5683, 0.0369, 0.6086], ["O", 0.4771, 0.0096, 0.4843], ["P", 0.4254, 0.9132, 0.7396], ["O", 0.6889, 0.1782, 0.5473], ["O", 0.2365, 0.007, 0.9371], ["P", 0.7168, 0.4967, 0.9047], ["P", 0.6577, 0.0177, 0.6438], ["N", 0.2996, 0.6856, 0.9085], ["O", 0.4445, 0.4019, 0.6039], ["Ca", 0.4997, 0.2263, 0.573], ["P", 0.9249, 0.5322, 0.543], ["O", 0.0041, 0.2413, 0.8869], ["P", 0.9016, 0.947, 0.646], ["O", 0.2793, 0.9414, 0.5178], ["O", 0.5504, 0.9582, 0.7501], ["Ca", 0.3762, 0.8893, 0.9002], ["Ca", 0.6722, 0.7543, 0.8568], ["O", 0.8095, 0.1591, 0.7824], ["N", 0.9369, 0.9631, 0.4598], ["O", 0.396, 0.4859, 0.7589], ["O", 0.0789, 0.4997, 0.4657], ["O", 0.6227, 0.647, 0.7978], ["O", 0.0907, 0.1365, 0.5817], ["O", 0.2037, 0.5342, 0.7133], ["O", 0.1737, 0.3109, 0.6219], ["O", 0.7749, 0.5809, 0.875], ["Ca", 0.9541, 0.6924, 0.6375], ["O", 0.8774, 0.9576, 0.7628], ["Ca", 0.9111, 0.2396, 0.5911], ["O", 0.7661, 0.812, 0.4778], ["O", 0.2625, 0.7013, 0.8275], ["N", 0.6595, 0.1207, 0.6775], ["O", 0.4974, 0.2879, 0.9454], ["N", 0.129, 0.1556, 0.4542], ["Ca", 0.9671, 0.7796, 0.7463], ["O", 0.0156, 0.6358, 0.6991], ["O", 0.5846, 0.5143, 0.9063], ["O", 0.4638, 0.2987, 0.512], ["Ca", 0.721, 0.901, 0.7254], ["N", 0.3781, 0.8472, 0.4533], ["O", 0.382, 0.9727, 0.7012], ["O", 0.6644, 0.1244, 0.9766], ["O", 0.0937, 0.1277, 0.7279], ["O", 0.7052, 0.3076, 0.7134], ["O", 0.9717, 0.0517, 0.6689], ["O", 0.1109, 0.8194, 0.7911], ["O", 0.8727, 0.8579, 0.6795], ["O", 0.8971, 0.3361, 0.9784], ["Ca", 0.4914, 0.6123, 0.5445], ["O", 0.9758, 0.0528, 0.8222], ["O", 0.7211, 0.2093, 0.4718], ["P", 0.5531, 0.445, 0.6266], ["Ca", 0.4317, 0.6543, 0.7877], ["P", 0.099, 0.0395, 0.6927], ["Ca", 0.1655, 0.0167, 0.7849], ["Ca", 0.5673, 0.7048, 0.676], ["O", 0.4318, 0.7753, 0.7309], ["O", 0.1694, 0.681, 0.6314], ["P", 0.2755, 0.269, 0.8399], ["O", 0.4614, 0.8563, 0.9612], ["O", 0.7713, 0.5274, 0.9484], ["O", 0.6983, 0.1295, 0.8801], ["N", 0.3142, 0.3636, 0.4555], ["O", 0.9071, 0.35, 0.4441], ["P", 0.1512, 0.7847, 0.8334], ["O", 0.2939, 0.3183, 0.7961], ["Ca", 0.58, 0.1647, 0.75], ["O", 0.5826, 0.9404, 0.8674], ["O", 0.82, 0.2704, 0.6486], ["O", 0.9805, 0.3574, 0.8206], ["O", 0.3142, 0.1538, 0.5933], ["Ca", 0.8313, 0.2032, 0.9212], ["P", 0.4064, 0.3577, 0.7667], ["O", 0.202, 0.684, 0.4792], ["O", 0.2353, 0.4594, 0.9524], ["Ca", 0.2387, 0.7317, 0.6983], ["O", 0.9764, 0.7957, 0.9504], ["O", 0.3833, 0.2828, 0.8659], ["O", 0.1121, 0.912, 0.7076], ["O", 0.4598, 0.7417, 0.8553], ["O", 0.7494, 0.012, 0.5033], ["O", 0.2037, 0.2957, 0.5479], ["Ca", 0.8731, 0.3408, 0.7565], ["O", 0.3861, 0.2777, 0.7301], ["O", 0.9923, 0.7014, 0.4582], ["Ca", 0.0519, 0.3022, 0.5019], ["O", 0.8047, 0.8282, 0.9035], ["Ca", 0.3975, 0.4406, 0.9148], ["O", 0.0255, 0.4104, 0.7167], ["Ca", 0.6821, 0.8987, 0.5623], ["P", 0.0347, 0.351, 0.8625], ["P", 0.8552, 0.9121, 0.4917], ["O", 0.9847, 0.8899, 0.6157], ["Ca", 0.9347, 0.5693, 0.8273], ["O", 0.1105, 0.634, 0.9861], ["Ca", 0.2, 0.3025, 0.6927], ["P", 0.8631, 0.0445, 0.7978], ["N", 0.7885, 0.0004, 0.6224], ["O", 0.7165, 0.6968, 0.7307], ["Ca", 0.1007, 0.9405, 0.5587], ["N", 0.8646, 0.5891, 0.5829], ["O", 0.8994, 0.8826, 0.5335], ["O", 0.5009, 0.4934, 0.4779], ["O", 0.3416, 0.933, 0.7748]]}, "structure_after_r2scan": {"lattice_angstrom": [[11.361, 0.0, 0.0], [0.0, 11.361, 0.0], [0.0, 0.0, 33.073]], "sites_fractional": [["Ge", 0.0353, 0.0416, 0.4306], ["Ge", 0.2395, 0.2421, 0.4311], ["Ge", 0.9922, 0.4645, 0.4227], ["Ge", 0.2569, 0.7521, 0.4342], ["Ge", 0.4684, 0.9683, 0.4305], ["Ge", 0.7856, 0.2595, 0.4274], ["Ge", 0.5502, 0.5448, 0.4305], ["Ge", 0.7221, 0.7211, 0.4342], ["Ge", 0.1329, 0.3651, 0.3803], ["Ge", 0.3721, 0.1223, 0.388], ["Ge", 0.128, 0.8783, 0.3902], ["Ge", 0.3781, 0.6205, 0.3898], ["Ge", 0.6347, 0.3801, 0.3898], ["Ge", 0.8841, 0.1212, 0.3823], ["Ge", 0.6265, 0.8696, 0.3897], ["Ge", 0.8787, 0.6271, 0.393], ["Ge", 0.0007, 0.2494, 0.3404], ["Ge", 0.2505, 0.9976, 0.3442], ["Ge", 0.0007, 0.7523, 0.3469], ["Ge", 0.2554, 0.5014, 0.3435], ["Ge", 0.5029, 0.2514, 0.3468], ["Ge", 0.7483, 0.9965, 0.3446], ["Ge", 0.4968, 0.7504, 0.345], ["Ge", 0.7563, 0.5042, 0.3448], ["Ge", 0.125, 0.125, 0.3006], ["Ge", 0.375, 0.375, 0.3006], ["Ge", 0.125, 0.625, 0.3006], ["Ge", 0.375, 0.875, 0.3006], ["Ge", 0.625, 0.125, 0.3006], ["Ge", 0.875, 0.375, 0.3006], ["Ge", 0.625, 0.625, 0.3006], ["Ge", 0.875, 0.875, 0.3006], ["Ge", 0.0, 0.0, 0.2576], ["Ge", 0.25, 0.25, 0.2576], ["Ge", 0.0, 0.5, 0.2576], ["Ge", 0.25, 0.75, 0.2576], ["Ge", 0.5, 0.0, 0.2576], ["Ge", 0.75, 0.25, 0.2576], ["Ge", 0.5, 0.5, 0.2576], ["Ge", 0.75, 0.75, 0.2576], ["Ge", 0.125, 0.375, 0.2147], ["Ge", 0.375, 0.125, 0.2147], ["Ge", 0.125, 0.875, 0.2147], ["Ge", 0.375, 0.625, 0.2147], ["Ge", 0.625, 0.375, 0.2147], ["Ge", 0.875, 0.125, 0.2147], ["Ge", 0.625, 0.875, 0.2147], ["Ge", 0.875, 0.625, 0.2147], ["Ge", 0.0, 0.25, 0.1718], ["Ge", 0.25, 0.0, 0.1718], ["Ge", 0.0, 0.75, 0.1718], ["Ge", 0.25, 0.5, 0.1718], ["Ge", 0.5, 0.25, 0.1718], ["Ge", 0.75, 0.0, 0.1718], ["Ge", 0.5, 0.75, 0.1718], ["Ge", 0.75, 0.5, 0.1718], ["Ge", 0.125, 0.125, 0.1288], ["Ge", 0.375, 0.375, 0.1288], ["Ge", 0.125, 0.625, 0.1288], ["Ge", 0.375, 0.875, 0.1288], ["Ge", 0.625, 0.125, 0.1288], ["Ge", 0.875, 0.375, 0.1288], ["Ge", 0.625, 0.625, 0.1288], ["Ge", 0.875, 0.875, 0.1288], ["Ge", 0.0025, 0.9966, 0.0867], ["Ge", 0.2555, 0.2495, 0.084], ["Ge", 0.9947, 0.5067, 0.0877], ["Ge", 0.2489, 0.7567, 0.083], ["Ge", 0.4862, 0.0071, 0.0853], ["Ge", 0.7468, 0.2527, 0.0865], ["Ge", 0.5021, 0.4993, 0.0822], ["Ge", 0.7486, 0.7477, 0.0854], ["Ge", 0.1229, 0.383, 0.0482], ["Ge", 0.3714, 0.1277, 0.0335], ["Ge", 0.1298, 0.894, 0.038], ["Ge", 0.3682, 0.6224, 0.0384], ["Ge", 0.6292, 0.368, 0.0379], ["Ge", 0.8736, 0.1222, 0.048], ["Ge", 0.6177, 0.8789, 0.0474], ["Ge", 0.8713, 0.6214, 0.0404], ["Ge", 0.999, 0.2522, 0.0101], ["Ge", 0.206, 0.0504, 0.9863], ["Ge", 0.0086, 0.7482, 0.0033], ["Ge", 0.2106, 0.5187, 1.0], ["Ge", 0.5309, 0.2252, 0.9915], ["Ge", 0.7298, 0.0162, 0.0073], ["Ge", 0.4766, 0.7815, 0.0038], ["Ge", 0.7935, 0.4565, 0.9966], ["O", 0.9921, 0.4622, 0.8869], ["Ca", 0.0795, 0.054, 0.8844], ["P", 0.7176, 0.6408, 0.7748], ["N", 0.6266, 0.4933, 0.59], ["O", 0.7644, 0.5143, 0.7756], ["O", 0.8823, 0.1818, 0.5299], ["P", 0.8674, 0.8867, 0.9366], ["Ca", 0.2207, 0.4651, 0.5793], ["O", 0.1759, 0.0077, 0.6538], ["O", 0.6607, 0.6979, 0.5644], ["O", 0.0081, 0.4165, 0.5718], ["O", 0.159, 0.3541, 0.8596], ["O", 0.568, 0.1134, 0.8156], ["P", 0.0506, 0.5224, 0.7274], ["O", 0.7878, 0.9008, 0.9758], ["Ca", 0.3624, 0.9678, 0.6383], ["P", 0.7188, 0.6039, 0.5928], ["P", 0.3944, 0.394, 0.4913], ["P", 0.637, 0.0443, 0.8469], ["O", 0.5201, 0.5031, 0.661], ["O", 0.3382, 0.6312, 0.5851], ["O", 0.3846, 0.5362, 0.8546], ["O", 0.7277, 0.655, 0.6357], ["O", 0.3634, 0.7474, 0.65], ["P", 0.3919, 0.9017, 0.5007], ["Ca", 0.1054, 0.6044, 0.9165], ["O", 0.7085, 0.3716, 0.8984], ["P", 0.3502, 0.658, 0.8701], ["P", 0.6873, 0.2426, 0.6701], ["O", 0.2074, 0.1529, 0.8332], ["O", 0.7493, 0.9804, 0.8256], ["O", 0.0279, 0.5684, 0.7701], ["O", 0.2573, 0.8376, 0.5935], ["O", 0.4693, 0.8224, 0.5267], ["P", 0.072, 0.6256, 0.4863], ["O", 0.1786, 0.8895, 0.8591], ["O", 0.0474, 0.7059, 0.859], ["Ca", 0.5664, 0.2896, 0.8505], ["O", 0.6032, 0.8899, 0.6653], ["O", 0.5959, 0.3022, 0.6378], ["O", 0.4975, 0.3202, 0.7868], ["P", 0.7627, 0.141, 0.5157], ["P", 0.1949, 0.1979, 0.5889], ["O", 0.811, 0.718, 0.7973], ["O", 0.0922, 0.1621, 0.9801], ["O", 0.3285, 0.475, 0.5201], ["O", 0.8817, 0.457, 0.5126], ["N", 0.0485, 0.6066, 0.5331], ["P", 0.2804, 0.7194, 0.6136], ["O", 0.9191, 0.0074, 0.9272], ["O", 0.5551, 0.0186, 0.6072], ["O", 0.4787, 0.0059, 0.4846], ["P", 0.413, 0.9115, 0.7419], ["O", 0.6643, 0.154, 0.5449], ["O", 0.2246, 0.0111, 0.9368], ["P", 0.6957, 0.5028, 0.9096], ["P", 0.6442, 0.0015, 0.6427], ["N", 0.2938, 0.6779, 0.9119], ["O", 0.4321, 0.3893, 0.6013], ["Ca", 0.4857, 0.2112, 0.5716], ["P", 0.9392, 0.5169, 0.5483], ["O", 0.9863, 0.2384, 0.8872], ["P", 0.8862, 0.926, 0.6449], ["O", 0.2779, 0.944, 0.5172], ["O", 0.5409, 0.941, 0.7545], ["Ca", 0.3612, 0.8879, 0.9031], ["Ca", 0.6622, 0.7625, 0.8569], ["O", 0.8089, 0.1567, 0.7838], ["N", 0.9073, 0.9652, 0.4484], ["O", 0.3876, 0.4958, 0.7585], ["O", 0.0849, 0.4957, 0.4656], ["O", 0.6048, 0.6539, 0.7995], ["O", 0.0885, 0.1161, 0.5802], ["O", 0.1812, 0.5085, 0.7156], ["O", 0.1585, 0.2774, 0.6258], ["O", 0.7468, 0.5813, 0.8768], ["Ca", 0.9404, 0.6742, 0.6378], ["O", 0.8679, 0.9526, 0.7628], ["Ca", 0.9368, 0.2374, 0.6031], ["O", 0.7678, 0.805, 0.4792], ["O", 0.2513, 0.6944, 0.8311], ["N", 0.6415, 0.1074, 0.6756], ["O", 0.4807, 0.2853, 0.9483], ["N", 0.1181, 0.1594, 0.4549], ["Ca", 0.9545, 0.7701, 0.7479], ["O", 0.0047, 0.6249, 0.6998], ["O", 0.5707, 0.533, 0.9213], ["O", 0.4611, 0.2951, 0.5106], ["Ca", 0.7091, 0.8998, 0.7253], ["N", 0.3757, 0.8469, 0.4531], ["O", 0.3837, 0.9941, 0.7066], ["O", 0.6585, 0.1277, 0.9777], ["O", 0.105, 0.1116, 0.7179], ["O", 0.6742, 0.2953, 0.7122], ["O", 0.9611, 0.0293, 0.6674], ["O", 0.0997, 0.8111, 0.7938], ["O", 0.8578, 0.84, 0.6793], ["O", 0.8898, 0.3347, 0.9804], ["Ca", 0.4875, 0.6039, 0.5432], ["O", 0.9675, 0.0412, 0.8228], ["O", 0.7312, 0.1921, 0.4729], ["P", 0.5422, 0.4329, 0.6234], ["Ca", 0.4159, 0.6655, 0.7891], ["P", 0.0918, 0.008, 0.6884], ["Ca", 0.1492, 0.0081, 0.7818], ["Ca", 0.5607, 0.6885, 0.6769], ["O", 0.4062, 0.7771, 0.7299], ["O", 0.1673, 0.6623, 0.6313], ["P", 0.2573, 0.275, 0.8388], ["O", 0.4297, 0.8758, 0.9687], ["O", 0.7763, 0.5267, 0.9493], ["O", 0.6856, 0.136, 0.8766], ["N", 0.3267, 0.3596, 0.4504], ["O", 0.9107, 0.3424, 0.4431], ["P", 0.1392, 0.7782, 0.8363], ["O", 0.2753, 0.3376, 0.7968], ["Ca", 0.53, 0.1533, 0.7436], ["O", 0.5714, 0.9458, 0.8674], ["O", 0.8079, 0.2587, 0.6517], ["O", 0.9592, 0.358, 0.8219], ["O", 0.3107, 0.132, 0.5965], ["Ca", 0.8107, 0.2075, 0.9207], ["P", 0.3874, 0.3668, 0.7661], ["O", 0.2, 0.6845, 0.48], ["O", 0.2235, 0.4533, 0.9539], ["Ca", 0.2226, 0.7063, 0.699], ["O", 0.9686, 0.7988, 0.9526], ["O", 0.3654, 0.2853, 0.8651], ["O", 0.0939, 0.8914, 0.7123], ["O", 0.4478, 0.7469, 0.8581], ["O", 0.764, 0.9989, 0.5087], ["O", 0.207, 0.2786, 0.5516], ["Ca", 0.8365, 0.3377, 0.7563], ["O", 0.3591, 0.2866, 0.7301], ["O", 0.9896, 0.692, 0.4586], ["Ca", 0.0332, 0.3049, 0.5079], ["O", 0.8005, 0.8277, 0.904], ["Ca", 0.3891, 0.441, 0.9173], ["O", 0.9942, 0.4011, 0.7189], ["Ca", 0.6492, 0.8951, 0.5584], ["P", 0.0151, 0.3496, 0.8633], ["P", 0.8619, 0.9068, 0.4883], ["O", 0.9677, 0.8665, 0.6146], ["Ca", 0.9142, 0.5662, 0.8296], ["O", 0.1046, 0.6333, 0.9866], ["Ca", 0.1779, 0.3013, 0.6968], ["P", 0.855, 0.0391, 0.798], ["N", 0.7739, 0.9816, 0.622], ["O", 0.701, 0.6933, 0.732], ["Ca", 0.1041, 0.9215, 0.5629], ["N", 0.8545, 0.5807, 0.5802], ["O", 0.943, 0.8774, 0.522], ["O", 0.4996, 0.4933, 0.4783], ["O", 0.329, 0.9302, 0.7771]]}, "definitions": "The barrier for holes is the channel's valence edge less the insulator's, and that for electrons is the insulator's conduction edge less the channel's. By our own rule, the glass's valence edge passes over one filled level for every 20 anions, which in oxides usually puts it 0.2 to 0.7 eV under the highest, and with nitrogen can put it further. Its conduction edge passes over up to as many empty levels that are spread over fewer than ten atoms.", "run_times": ["r²SCAN and HSE06 on the channel's crystal in our DFT code (8 atoms): 44 s on 16 vCPUs (Intel Xeon).", "melt, quench and vibrations of the glass with PET-MAD, 6 runs (112 atoms): 1,315 to 1,462 s each on 4 vCPUs (Intel Xeon).", "r²SCAN relaxation of the glass in our DFT code, 6 runs (112 atoms): 296 to 621 s each on 16 vCPUs (AMD EPYC, Intel Xeon).", "levels of the glass in our DFT code, once with HSE06 and twice with dielectric-dependent PBE0, 6 runs (112 atoms): 212 to 486 s each on 16 vCPUs (AMD EPYC).", "melt and quench of the insulator on the channel with PET-MAD, 10 runs (242 atoms): 621 to 2,629 s each on 16 vCPUs (AMD EPYC, Intel Xeon).", "r²SCAN relaxation of the stack in our DFT code, 10 runs (242 atoms): 338 to 1,122 s each on 16 vCPUs (AMD EPYC, Intel Xeon)."]}